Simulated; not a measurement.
{"material": "Imm2 Cu₂GeTe₃(010) on Cmcm YGe(010)", "family": "joints between two conductors", "design": {"substrate": "YGe", "film": "Cu2GeTe3", "fit": 1}, "method": "One abrupt interface between two stoichiometric slabs in vacuum, at 0 K, with the film strained to the substrate. Indices are on the axes of each space group's standard setting. Each crystal was relaxed beforehand in r²SCAN+rVV10 in VASP. The learned potential PET-MAD ranked its faces and endings, and with D3 chose the arrangement, and but for magnetic metals and some other magnets set the film's thinning and inner displacements and each slab's far face, which DFT holds as they are. r²SCAN+rVV10 in our DFT code (PAW, 480 eV, dipole correction) relaxed up to 6 Å on each side of the interface, and the same atoms of each slab alone, for up to three pairs of endings. The values are those of the pair with the highest work of separation less the cost of its two cuts, which is the potential's less what the bare slabs gain in DFT.", "check_against_measurements": {"summary": "The works were compared with published values for 30 pairs. The 6 pairs of solid elements, whose values rest on estimated surface energies, were 0.27 J/m² off (root mean square), but the 24 of a metal on a carbide, nitride or boride, mostly measured as liquid drops and then raised by 28% (the median by which the solid metals' calculated surface energies exceed their liquids' measured surface tensions), were 1.3 J/m² too high on average, and their differences hardly beat predicting none (1.15 against 1.26 J/m²). The work functions of 41 faces, nearly all of elements, were 0.31 eV off, and 0.11 eV too low on average. Works between other compounds, and the distance, are unchecked. About a fifth of the library was added after this comparison: most of its magnets, ordered alloys and semimetals, every crystal of over 24 atoms, and those with Pr, Nd or a noble gas.", "properties": {"work of separation": {"bar": "missed, with an error in a change of 1.18 J/m², against a bar of 0.45 and 1.44 for predicting no change", "least_change_taken_as_resolved": "1.45 J/m²"}, "contact potential": {"bar": "missed, with an error in a change of 0.41 eV, against a bar of 0.30 and 0.82 for predicting no change", "least_change_taken_as_resolved": "0.45 eV"}}}, "warnings": ["Nothing tests how far the two crystals would react in time, or whether this interface could be grown. Other faces, endings or oxygen contents can give very different values."], "caution": "Some of these results are doubtful; see the notes after them.", "substrate": {"formula": "YGe", "space_group": "Cmcm", "lattice_lengths_A": [4.276, 10.685, 3.942], "face": "(010)", "cells_in_the_ending": 1, "outer_planes_before_relaxing": "Y, Ge at 0.6 Å, Ge at 2.4 Å, Y at 3.0 Å", "on_the_relaxed_bare_face": "each element's outermost atom lies at a depth of 0.0 Å for Y and 0.4 Å for Ge", "bare_work_function_eV": 2.62}, "film": {"formula": "Cu2GeTe3", "space_group": "Imm2", "lattice_lengths_A": [4.28, 12.592, 5.886], "face": "(010)", "cells_in_the_ending": 1, "outer_planes_before_relaxing": "CuTe, GeTe at 2.2 Å", "on_the_relaxed_bare_face": "each element's outermost atom lies at a depth of 0.0 Å for Te, 0.7 Å for Cu and 2.2 Å for Ge", "note": "The lattice lengths are the unstrained crystal's, and the bare levels the strained film's.", "bare_work_function_eV": 4.64}, "fit": "2 cells of Cu₂GeTe₃(010) on 3 of YGe(010), with [100] along [100], in 50.6 Å² and 60 atoms; the film is strained by +0.5% and −0.1% in the plane and −0.1% along its normal", "values": {"work_of_separation_J_per_m2": 1.28, "shortest_distance_across_A": 2.3, "contact_potential_eV": 2.01}, "standard_errors": {}, "definitions": {"work_of_separation_J_per_m2": "The energy to part the interface into two relaxed slabs, with the film still strained.", "shortest_distance_across_A": "The shortest distance between an atom of the substrate and one of the film.", "contact_potential_eV": "The film's work function less the substrate's, on the bare faces that join."}, "search": ["the learned potential PET-MAD, with D3's dispersion, relaxed 32 placings of 2 pairs of endings, and has a work of separation of 1.38 J/m² for this one", "YGe ends, before relaxing and in one cell of its face, in Y, Ge at 0.6 Å, Ge at 2.4 Å, Y at 3.0 Å", "Cu₂GeTe₃ ends, before relaxing and in one cell of its face, in CuTe, GeTe at 2.2 Å"], "other_endings": ["in the same DFT with YGe ending in Ge, Y at 0.6 Å, Y at 3.0 Å, which ranks 0.27 J/m² behind: contact potential +0.19 eV and work of separation 1.03 J/m², with a bare work function of 4.45 eV for YGe and Cu–Ge nearest across (its joined cell's furthest atom, of Cu, moved 1.44 Å; less sure, for a rearranged joined cell)"], "bonding": "shortest distance across 2.30 Å (Cu–Ge, the film's atom first); contacts within 1.17 times their covalent radii and 0.7 Å of both atoms' shortest: Cu–Ge 2.0 per nm² at 2.30 Å, Te–Y 7.9 per nm² at 3.09–3.27 Å, Cu–Y 4.0 per nm² at 3.65 Å", "structure": {"cell_A": [[0.0, 4.276, 0.0], [-11.827, 0.0, 0.0], [0.0, 0.0, 40.32]], "symbols": "Y Ge Ge Y Y Ge Ge Y Y Ge Ge Y Y Ge Ge Y Y Ge Ge Y Y Ge Ge Y Y Ge Ge Y Y Ge Ge Y Y Ge Ge Y Te Cu Ge Te Cu Te Te Cu Ge Te Cu Te Te Cu Ge Te Cu Te Te Cu Ge Te Cu Te", "substrate_atoms": 36, "positions_from_the_learned_potential_A": [[-6.91, 0.01, 6.7], [-4.94, 2.14, 7.14], [-6.9, 2.14, 8.99], [-4.93, 0.0, 9.57], [-6.9, 2.14, 11.95], [-4.93, 4.28, 12.53], [-6.9, 0.0, 14.33], [-4.93, 2.14, 14.91], [-6.9, 4.27, 17.26], [-4.87, 2.14, 17.82], [-6.89, 2.13, 19.35], [-4.99, 4.27, 20.44], [-2.96, 0.01, 6.7], [-0.99, 2.14, 7.14], [-2.96, 2.14, 8.99], [-0.99, 0.0, 9.57], [-2.96, 2.14, 11.95], [-0.99, 4.28, 12.53], [-2.96, 0.0, 14.33], [-0.99, 2.14, 14.91], [-2.93, 4.27, 17.32], [-0.98, 2.14, 17.95], [-2.99, 2.14, 19.65], [-1.0, 4.27, 20.41], [-10.85, 0.01, 6.7], [-8.88, 2.14, 7.14], [-10.85, 2.14, 8.99], [-8.87, 0.0, 9.57], [-10.84, 2.14, 11.95], [-8.87, 4.28, 12.53], [-10.84, 0.0, 14.33], [-8.87, 2.14, 14.91], [-10.87, 4.27, 17.33], [-8.93, 2.14, 17.84], [-10.85, 2.13, 19.8], [-8.82, 4.27, 20.35], [-11.55, 2.12, 33.62], [-4.52, 4.25, 32.93], [-0.96, 2.12, 31.37], [-2.6, 4.26, 31.33], [-4.1, 4.26, 29.25], [-11.38, 2.12, 29.18], [-2.4, 4.26, 27.36], [-1.08, 2.13, 27.14], [-3.98, 4.27, 25.37], [-11.66, 2.13, 24.93], [-1.54, 2.13, 23.06], [-2.93, 4.27, 22.84], [-5.63, 2.12, 33.62], [-10.43, 4.25, 32.93], [-6.88, 2.12, 31.37], [-8.52, 4.26, 31.33], [-10.01, 4.26, 29.25], [-5.47, 2.12, 29.18], [-8.62, 4.26, 27.07], [-7.21, 2.13, 27.26], [-9.91, 4.26, 24.66], [-5.54, 2.13, 25.29], [-7.02, 2.13, 21.63], [-7.07, 4.27, 22.88]], "relaxed_positions_A": [[-6.91, 0.01, 6.7], [-4.94, 2.14, 7.14], [-6.9, 2.14, 8.99], [-4.93, 0.0, 9.57], [-6.9, 2.14, 11.95], [-4.93, 4.28, 12.53], [-6.9, 0.0, 14.33], [-4.93, 2.14, 14.91], [-6.9, 4.27, 17.27], [-4.89, 2.14, 17.82], [-6.89, 2.14, 19.39], [-4.97, 4.27, 20.46], [-2.96, 0.01, 6.7], [-0.99, 2.14, 7.14], [-2.96, 2.14, 8.99], [-0.99, 0.0, 9.57], [-2.96, 2.14, 11.95], [-0.99, 4.28, 12.53], [-2.96, 0.0, 14.33], [-0.99, 2.14, 14.91], [-2.95, 4.27, 17.31], [-1.0, 2.14, 17.91], [-3.01, 2.14, 19.64], [-1.04, 4.27, 20.37], [-10.85, 0.01, 6.7], [-8.88, 2.14, 7.14], [-10.85, 2.14, 8.99], [-8.87, 0.0, 9.57], [-10.84, 2.14, 11.95], [-8.87, 4.28, 12.53], [-10.84, 0.0, 14.33], [-8.87, 2.14, 14.91], [-10.88, 4.27, 17.35], [-8.93, 2.14, 17.82], [-10.86, 2.14, 19.78], [-8.82, 4.27, 20.32], [-11.52, 2.13, 33.71], [-4.49, 4.26, 33.02], [-0.93, 2.13, 31.47], [-2.57, 4.27, 31.42], [-4.07, 4.27, 29.35], [-11.35, 2.13, 29.27], [-2.39, 4.27, 27.44], [-1.09, 2.13, 27.27], [-3.99, 4.27, 25.43], [-11.6, 2.13, 25.08], [-1.54, 2.13, 23.29], [-2.85, 4.27, 22.89], [-5.6, 2.13, 33.71], [-10.4, 4.26, 33.02], [-6.85, 2.13, 31.47], [-8.49, 4.27, 31.42], [-9.98, 4.27, 29.35], [-5.44, 2.13, 29.27], [-8.56, 4.27, 27.2], [-7.17, 2.13, 27.34], [-9.83, 4.27, 24.79], [-5.59, 2.13, 25.34], [-6.99, 2.14, 21.68], [-7.13, 4.27, 22.91]], "largest_force_eV_per_A": 0.021}, "notes_on_the_results": {"warnings": ["The joined cell has rearranged, moving an atom of Cu in Cu₂GeTe₃ by 1.4 Å, and another search could end elsewhere."]}, "run_times": ["structure search with the learned potential PET-MAD and D3 (60 atoms): 127 s on 16 vCPUs (Intel Xeon).", "r²SCAN+rVV10 relaxation of a slab in our DFT code (60 atoms): 1,072 s on 16 vCPUs (Intel Xeon).", "r²SCAN+rVV10 single point of a slab in our DFT code, 4 runs (24 to 60 atoms): 55 to 251 s each on 16 vCPUs (Intel Xeon).", "r²SCAN+rVV10 relaxation of a slab in our DFT code (36 atoms): 80 s on 16 vCPUs (AMD EPYC).", "r²SCAN+rVV10 single point of a slab in our DFT code (36 atoms): 89 s on 16 vCPUs (AMD EPYC).", "r²SCAN+rVV10 relaxation of a slab in our DFT code, 3 runs (24 to 60 atoms): 27 to 151 s each on 16 vCPUs (AMD EPYC, Intel Xeon)."]}